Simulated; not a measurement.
{"series": "A free film of rutile (P4₂/mnm) GeO2 with (110) faces, 4 layers of cations thick, in a 2×1 cell, at its crystal's own lattice, with both faces ended alike", "what_changes": "the ending", "about": "These values are gathered from the members' own records, and the series may have further members that aren't given here. A pair of members is compared in the methods that have both. The methods disagree on it if two put it in opposite orders, each by more than any stated margin, and it's otherwise too close to tell if one is within that margin. Signs are counted likewise. A percentage is null where the mean size is within the margin. Agreement between methods doesn't show that they're right.", "quantities": [{"quantity": "the mean surface energy of its two faces, against free H2O at 0 K, in J/m²", "methods_and_checks": ["Single points, in VASP unless another code is named, on r²SCAN+rVV10 structures that the learned potential PET-MAD searched, at 0 K with static nuclei. One-shot HSE06 is HSE06's energy and levels on r²SCAN+rVV10's orbitals, without self-consistency. r²SCAN+rVV10's adsorption energies of water, with no vibrations, against 10 heats measured on oxides' powders: 39% off on average (our mark is 25%), and 10 are too large in size; the changes between them are 59% off (mark 50%), and 26 of 33 go the right way. This missed our marks. r²SCAN+rVV10's adsorption energies of water and ammonia, with no vibrations, against 6 from thermal desorption off single faces of TiO2 and MgO: 24% off on average (our mark is 25%), and 5 are too large in size; the changes between them are 40% off (mark 50%), and 6 of 6 go the right way. This met our marks. r²SCAN+rVV10's surface energies with water, against 7 measured on powders: 62% off on average (our mark is 25%), and 0 are too large in size; the changes between them are 92% off (mark 50%), and 13 of 17 go the right way. This missed our marks. A search with twice the effort, from another seed, found a lower form, by over 0.02 J/m², in 3 of 34 films with an ending or moved ions that keep their phase. The largest gain was 0.09 J/m², or 8% of their mean surface energy. The records give the forms so found, but a film with no such start may have missed as much."], "members": [{"member": "1 × (H2O taken up) on each face", "r²SCAN+rVV10": 0.714, "r²SCAN": 0.525, "PBEsol": 0.409, "LDA": 0.489, "one-shot HSE06": 0.475}, {"member": "2 × (H2O taken up) on each face", "r²SCAN+rVV10": -0.046, "r²SCAN": -0.143, "PBEsol": -0.266, "LDA": -0.423, "one-shot HSE06": -0.084}, {"member": "4 × (H2O taken up) on each face", "note": "Some of its molecules are on no cation, and its levels depend on how those are turned, so they aren't compared.", "r²SCAN+rVV10": -0.718, "r²SCAN": -0.715, "PBEsol": -0.91, "LDA": -1.366, "one-shot HSE06": -0.567}, {"member": "5 × (H2O taken up) on each face", "note": "Some of its molecules are on no cation, and its levels depend on how those are turned, so they aren't compared.", "r²SCAN+rVV10": -0.983, "r²SCAN": -0.93, "PBEsol": -1.121, "LDA": -1.703, "one-shot HSE06": -0.728}], "agreement": {"margin": 0.02, "all methods": {"on_each_member's_sign": {"agree": 4, "disagree": 0}, "on_each_pair's_order": {"agree": 6, "disagree": 0}}, "r²SCAN against r²SCAN+rVV10": {"on_each_member's_sign": {"agree": 4, "disagree": 0}, "on_each_pair's_order": {"agree": 6, "disagree": 0}, "mean_difference": -0.0575, "mean_absolute_difference_as_percent_of_the_mean_size": 13.9, "mean_absolute_difference_in_changes_between_members_as_percent_of_their_mean_size": 14.3}, "PBEsol against r²SCAN+rVV10": {"on_each_member's_sign": {"agree": 4, "disagree": 0}, "on_each_pair's_order": {"agree": 6, "disagree": 0}, "mean_difference": -0.214, "mean_absolute_difference_as_percent_of_the_mean_size": 34.7, "mean_absolute_difference_in_changes_between_members_as_percent_of_their_mean_size": 9.2}, "LDA against r²SCAN+rVV10": {"on_each_member's_sign": {"agree": 4, "disagree": 0}, "on_each_pair's_order": {"agree": 6, "disagree": 0}, "mean_difference": -0.493, "mean_absolute_difference_as_percent_of_the_mean_size": 80.0, "mean_absolute_difference_in_changes_between_members_as_percent_of_their_mean_size": 30.5}, "one-shot HSE06 against r²SCAN+rVV10": {"on_each_member's_sign": {"agree": 4, "disagree": 0}, "on_each_pair's_order": {"agree": 6, "disagree": 0}, "mean_difference": 0.0323, "mean_absolute_difference_as_percent_of_the_mean_size": 27.8, "mean_absolute_difference_in_changes_between_members_as_percent_of_their_mean_size": 29.0}}}, {"quantity": "the film's energy over the compound's usual crystal, against free H2O at 0 K, in meV per cation", "methods_and_checks": ["Single points, in VASP unless another code is named, on r²SCAN+rVV10 structures that the learned potential PET-MAD searched, at 0 K with static nuclei. One-shot HSE06 is HSE06's energy and levels on r²SCAN+rVV10's orbitals, without self-consistency. r²SCAN+rVV10's adsorption energies of water, with no vibrations, against 10 heats measured on oxides' powders: 39% off on average (our mark is 25%), and 10 are too large in size; the changes between them are 59% off (mark 50%), and 26 of 33 go the right way. This missed our marks. r²SCAN+rVV10's adsorption energies of water and ammonia, with no vibrations, against 6 from thermal desorption off single faces of TiO2 and MgO: 24% off on average (our mark is 25%), and 5 are too large in size; the changes between them are 40% off (mark 50%), and 6 of 6 go the right way. This met our marks. r²SCAN+rVV10's surface energies with water, against 7 measured on powders: 62% off on average (our mark is 25%), and 0 are too large in size; the changes between them are 92% off (mark 50%), and 13 of 17 go the right way. This missed our marks. A search with twice the effort, from another seed, found a lower form, by over 0.02 J/m², in 3 of 34 films with an ending or moved ions that keep their phase. The largest gain was 0.09 J/m², or 8% of their mean surface energy. The records give the forms so found, but a film with no such start may have missed as much."], "members": [{"member": "1 × (H2O taken up) on each face", "r²SCAN+rVV10": 199.4, "r²SCAN": 146.8, "PBEsol": 114.3, "LDA": 136.5, "one-shot HSE06": 132.6}, {"member": "2 × (H2O taken up) on each face", "r²SCAN+rVV10": -12.8, "r²SCAN": -39.8, "PBEsol": -74.2, "LDA": -118.0, "one-shot HSE06": -23.4}, {"member": "4 × (H2O taken up) on each face", "note": "Some of its molecules are on no cation, and its levels depend on how those are turned, so they aren't compared.", "r²SCAN+rVV10": -200.6, "r²SCAN": -199.9, "PBEsol": -254.1, "LDA": -381.7, "one-shot HSE06": -158.4}, {"member": "5 × (H2O taken up) on each face", "note": "Some of its molecules are on no cation, and its levels depend on how those are turned, so they aren't compared.", "r²SCAN+rVV10": -274.6, "r²SCAN": -259.7, "PBEsol": -313.1, "LDA": -475.7, "one-shot HSE06": -203.4}], "agreement": {"margin": 3.0, "all methods": {"on_each_member's_sign": {"agree": 4, "disagree": 0}, "on_each_pair's_order": {"agree": 6, "disagree": 0}}, "r²SCAN against r²SCAN+rVV10": {"on_each_member's_sign": {"agree": 4, "disagree": 0}, "on_each_pair's_order": {"agree": 6, "disagree": 0}, "mean_difference": -16.0, "mean_absolute_difference_as_percent_of_the_mean_size": 13.8, "mean_absolute_difference_in_changes_between_members_as_percent_of_their_mean_size": 14.3}, "PBEsol against r²SCAN+rVV10": {"on_each_member's_sign": {"agree": 4, "disagree": 0}, "on_each_pair's_order": {"agree": 6, "disagree": 0}, "mean_difference": -59.6, "mean_absolute_difference_as_percent_of_the_mean_size": 34.7, "mean_absolute_difference_in_changes_between_members_as_percent_of_their_mean_size": 9.2}, "LDA against r²SCAN+rVV10": {"on_each_member's_sign": {"agree": 4, "disagree": 0}, "on_each_pair's_order": {"agree": 6, "disagree": 0}, "mean_difference": -138.0, "mean_absolute_difference_as_percent_of_the_mean_size": 80.1, "mean_absolute_difference_in_changes_between_members_as_percent_of_their_mean_size": 30.5}, "one-shot HSE06 against r²SCAN+rVV10": {"on_each_member's_sign": {"agree": 4, "disagree": 0}, "on_each_pair's_order": {"agree": 6, "disagree": 0}, "mean_difference": 9.0, "mean_absolute_difference_as_percent_of_the_mean_size": 27.8, "mean_absolute_difference_in_changes_between_members_as_percent_of_their_mean_size": 29.0}}}, {"quantity": "the film's gap, in eV", "methods_and_checks": [{"for": ["1 × (H2O taken up) on each face", "2 × (H2O taken up) on each face", "4 × (H2O taken up) on each face", "5 × (H2O taken up) on each face", "2 × (HF taken up) on each face", "4 × (HF taken up) on each face", "2 × (HCl taken up) on each face", "1 × (NH3 taken up) on each face", "2 × (NH3 taken up) on each face", "2 × (O replaced by NH) on each face"], "about": "Single points, in VASP unless another code is named, on r²SCAN+rVV10 structures that the learned potential PET-MAD searched, at 0 K with static nuclei. One-shot HSE06 is HSE06's energy and levels on r²SCAN+rVV10's orbitals, without self-consistency. The crystals' ionisation energies in HSE06, one-shot or self-consistent, against 9 from photoemission on oxides and GaN: 7% off on average (our mark is 10%), and 3 are too large in size; the changes between them are 71% off (mark 50%), and 24 of 27 go the right way. This missed our marks. A search with twice the effort, from another seed, found a lower form, by over 0.02 J/m², in 3 of 34 films with an ending or moved ions that keep their phase. The largest gain was 0.09 J/m², or 8% of their mean surface energy. The records give the forms so found, but a film with no such start may have missed as much. With hydrogen on the faces, the levels depend on which of several nearly tied arrangements is lowest. In 33 of our first 94 watered films with several forms, those within 0.1 eV of each other differed by over 0.5 eV in the vacuum's step, and by up to 1.9 eV, or 30% of an ionisation energy. One-shot gaps are wider than self-consistent ones by 10% in TiO2, 32% in CeO2, and within 5% of them in our other compounds that had both."}, {"for": ["1 × (O replaced by 2 F) on each face", "2 × (O replaced by 2 F) on each face", "1 × (O replaced by 2 Cl) on each face", "1 × (3 O replaced by 2 N) on each face", "1 × (O added as a peroxide) on each face"], "about": "Single points, in VASP unless another code is named, on r²SCAN+rVV10 structures that the learned potential PET-MAD searched, at 0 K with static nuclei. One-shot HSE06 is HSE06's energy and levels on r²SCAN+rVV10's orbitals, without self-consistency. The crystals' ionisation energies in HSE06, one-shot or self-consistent, against 9 from photoemission on oxides and GaN: 7% off on average (our mark is 10%), and 3 are too large in size; the changes between them are 71% off (mark 50%), and 24 of 27 go the right way. This missed our marks. A search with twice the effort, from another seed, found a lower form, by over 0.02 J/m², in 3 of 34 films with an ending or moved ions that keep their phase. The largest gain was 0.09 J/m², or 8% of their mean surface energy. The records give the forms so found, but a film with no such start may have missed as much. One-shot gaps are wider than self-consistent ones by 10% in TiO2, 32% in CeO2, and within 5% of them in our other compounds that had both."}], "members": [{"member": "1 × (H2O taken up) on each face", "r²SCAN+rVV10": 2.52, "one-shot HSE06": 3.74}, {"member": "2 × (H2O taken up) on each face", "r²SCAN+rVV10": 2.94, "one-shot HSE06": 4.16}, {"member": "4 × (H2O taken up) on each face", "note": "Some of its molecules are on no cation, and its levels depend on how those are turned, so they aren't compared."}, {"member": "5 × (H2O taken up) on each face", "note": "Some of its molecules are on no cation, and its levels depend on how those are turned, so they aren't compared."}, {"member": "2 × (HF taken up) on each face", "r²SCAN+rVV10": 2.96, "one-shot HSE06": 4.18}, {"member": "4 × (HF taken up) on each face", "note": "Some of its molecules are on no cation, and its levels depend on how those are turned, so they aren't compared."}, {"member": "2 × (HCl taken up) on each face", "r²SCAN+rVV10": 1.14, "one-shot HSE06": 2.12}, {"member": "1 × (NH3 taken up) on each face", "r²SCAN+rVV10": 2.56, "one-shot HSE06": 3.77}, {"member": "2 × (NH3 taken up) on each face", "r²SCAN+rVV10": 3.08, "one-shot HSE06": 4.3}, {"member": "1 × (O replaced by 2 F) on each face", "r²SCAN+rVV10": 2.55, "one-shot HSE06": 3.75}, {"member": "2 × (O replaced by 2 F) on each face", "r²SCAN+rVV10": 2.69, "one-shot HSE06": 3.92}, {"member": "1 × (O replaced by 2 Cl) on each face", "r²SCAN+rVV10": 2.37, "one-shot HSE06": 3.44}, {"member": "2 × (O replaced by NH) on each face", "r²SCAN+rVV10": 2.21, "one-shot HSE06": 3.32}, {"member": "1 × (3 O replaced by 2 N) on each face", "r²SCAN+rVV10": 0.97, "one-shot HSE06": 2.06}, {"member": "1 × (O added as a peroxide) on each face", "r²SCAN+rVV10": 2.09, "one-shot HSE06": 3.34}], "agreement": {"margin": 0.05, "one-shot HSE06 against r²SCAN+rVV10": {"on_each_member's_sign": {"agree": 12, "disagree": 0}, "on_each_pair's_order": {"agree": 61, "disagree": 0, "too_close_to_tell": 5}, "mean_difference": 1.17, "mean_absolute_difference_as_percent_of_the_mean_size": 49.9, "mean_absolute_difference_in_changes_between_members_as_percent_of_their_mean_size": 12.2}}}, {"quantity": "the crystal's ionisation energy through the film's faces, as their mean, in eV", "methods_and_checks": [{"for": ["1 × (H2O taken up) on each face", "2 × (H2O taken up) on each face", "4 × (H2O taken up) on each face", "5 × (H2O taken up) on each face", "2 × (HF taken up) on each face", "4 × (HF taken up) on each face", "2 × (HCl taken up) on each face", "1 × (NH3 taken up) on each face", "2 × (NH3 taken up) on each face", "2 × (O replaced by NH) on each face"], "about": "Single points, in VASP unless another code is named, on r²SCAN+rVV10 structures that the learned potential PET-MAD searched, at 0 K with static nuclei. One-shot HSE06 is HSE06's energy and levels on r²SCAN+rVV10's orbitals, without self-consistency. The crystals' ionisation energies in HSE06, one-shot or self-consistent, against 9 from photoemission on oxides and GaN: 7% off on average (our mark is 10%), and 3 are too large in size; the changes between them are 71% off (mark 50%), and 24 of 27 go the right way. This missed our marks. A search with twice the effort, from another seed, found a lower form, by over 0.02 J/m², in 3 of 34 films with an ending or moved ions that keep their phase. The largest gain was 0.09 J/m², or 8% of their mean surface energy. The records give the forms so found, but a film with no such start may have missed as much. With hydrogen on the faces, the levels depend on which of several nearly tied arrangements is lowest. In 33 of our first 94 watered films with several forms, those within 0.1 eV of each other differed by over 0.5 eV in the vacuum's step, and by up to 1.9 eV, or 30% of an ionisation energy. One-shot gaps are wider than self-consistent ones by 10% in TiO2, 32% in CeO2, and within 5% of them in our other compounds that had both."}, {"for": ["1 × (O replaced by 2 F) on each face", "2 × (O replaced by 2 F) on each face", "1 × (O replaced by 2 Cl) on each face", "1 × (3 O replaced by 2 N) on each face", "1 × (O added as a peroxide) on each face"], "about": "Single points, in VASP unless another code is named, on r²SCAN+rVV10 structures that the learned potential PET-MAD searched, at 0 K with static nuclei. One-shot HSE06 is HSE06's energy and levels on r²SCAN+rVV10's orbitals, without self-consistency. The crystals' ionisation energies in HSE06, one-shot or self-consistent, against 9 from photoemission on oxides and GaN: 7% off on average (our mark is 10%), and 3 are too large in size; the changes between them are 71% off (mark 50%), and 24 of 27 go the right way. This missed our marks. A search with twice the effort, from another seed, found a lower form, by over 0.02 J/m², in 3 of 34 films with an ending or moved ions that keep their phase. The largest gain was 0.09 J/m², or 8% of their mean surface energy. The records give the forms so found, but a film with no such start may have missed as much. One-shot gaps are wider than self-consistent ones by 10% in TiO2, 32% in CeO2, and within 5% of them in our other compounds that had both."}], "members": [{"member": "1 × (H2O taken up) on each face", "r²SCAN+rVV10": 7.37, "one-shot HSE06": 8.27}, {"member": "2 × (H2O taken up) on each face", "r²SCAN+rVV10": 6.99, "one-shot HSE06": 7.89}, {"member": "4 × (H2O taken up) on each face", "note": "Some of its molecules are on no cation, and its levels depend on how those are turned, so they aren't compared."}, {"member": "5 × (H2O taken up) on each face", "note": "Some of its molecules are on no cation, and its levels depend on how those are turned, so they aren't compared."}, {"member": "2 × (HF taken up) on each face", "r²SCAN+rVV10": 8.15, "one-shot HSE06": 9.05}, {"member": "4 × (HF taken up) on each face", "note": "Some of its molecules are on no cation, and its levels depend on how those are turned, so they aren't compared."}, {"member": "2 × (HCl taken up) on each face", "r²SCAN+rVV10": 7.88, "one-shot HSE06": 8.78}, {"member": "1 × (NH3 taken up) on each face", "r²SCAN+rVV10": 5.88, "one-shot HSE06": 6.77}, {"member": "2 × (NH3 taken up) on each face", "r²SCAN+rVV10": 5.86, "one-shot HSE06": 6.77}, {"member": "1 × (O replaced by 2 F) on each face", "r²SCAN+rVV10": 9.12, "one-shot HSE06": 10.02}, {"member": "2 × (O replaced by 2 F) on each face", "r²SCAN+rVV10": 9.67, "one-shot HSE06": 10.57}, {"member": "1 × (O replaced by 2 Cl) on each face", "r²SCAN+rVV10": 8.44, "one-shot HSE06": 9.33}, {"member": "2 × (O replaced by NH) on each face", "r²SCAN+rVV10": 6.42, "one-shot HSE06": 7.32}, {"member": "1 × (3 O replaced by 2 N) on each face", "r²SCAN+rVV10": 8.17, "one-shot HSE06": 9.07}, {"member": "1 × (O added as a peroxide) on each face", "r²SCAN+rVV10": 8.67, "one-shot HSE06": 9.56}], "agreement": {"margin": 0.05, "one-shot HSE06 against r²SCAN+rVV10": {"on_each_member's_sign": {"agree": 12, "disagree": 0}, "on_each_pair's_order": {"agree": 64, "disagree": 0, "too_close_to_tell": 2}, "mean_difference": 0.898, "mean_absolute_difference_as_percent_of_the_mean_size": 11.6, "mean_absolute_difference_in_changes_between_members_as_percent_of_their_mean_size": 0.4}}}, {"quantity": "the energy of the change from the bare film, against free H2O at 0 K, in eV for each (H2O taken up)", "methods_and_checks": ["Single points, in VASP unless another code is named, on r²SCAN+rVV10 structures that the learned potential PET-MAD searched, at 0 K with static nuclei. One-shot HSE06 is HSE06's energy and levels on r²SCAN+rVV10's orbitals, without self-consistency. r²SCAN+rVV10's adsorption energies of water, with no vibrations, against 10 heats measured on oxides' powders: 39% off on average (our mark is 25%), and 10 are too large in size; the changes between them are 59% off (mark 50%), and 26 of 33 go the right way. This missed our marks. r²SCAN+rVV10's adsorption energies of water and ammonia, with no vibrations, against 6 from thermal desorption off single faces of TiO2 and MgO: 24% off on average (our mark is 25%), and 5 are too large in size; the changes between them are 40% off (mark 50%), and 6 of 6 go the right way. This met our marks. r²SCAN+rVV10's surface energies with water, against 7 measured on powders: 62% off on average (our mark is 25%), and 0 are too large in size; the changes between them are 92% off (mark 50%), and 13 of 17 go the right way. This missed our marks. A search with twice the effort, from another seed, found a lower form, by over 0.02 J/m², in 3 of 34 films with an ending or moved ions that keep their phase. The largest gain was 0.09 J/m², or 8% of their mean surface energy. The records give the forms so found, but a film with no such start may have missed as much."], "members": [{"member": "1 × (H2O taken up) on each face", "r²SCAN+rVV10": -1.585, "r²SCAN": -1.412, "PBEsol": -1.318, "LDA": -1.761, "one-shot HSE06": -1.234}, {"member": "2 × (H2O taken up) on each face", "r²SCAN+rVV10": -1.641, "r²SCAN": -1.452, "PBEsol": -1.413, "LDA": -1.898, "one-shot HSE06": -1.241}, {"member": "4 × (H2O taken up) on each face", "note": "Some of its molecules are on no cation, and its levels depend on how those are turned, so they aren't compared.", "r²SCAN+rVV10": -1.196, "r²SCAN": -1.046, "PBEsol": -1.067, "LDA": -1.477, "one-shot HSE06": -0.891}, {"member": "5 × (H2O taken up) on each face", "note": "Some of its molecules are on no cation, and its levels depend on how those are turned, so they aren't compared.", "r²SCAN+rVV10": -1.075, "r²SCAN": -0.933, "PBEsol": -0.948, "LDA": -1.332, "one-shot HSE06": -0.785}], "agreement": {"margin": 0.03, "all methods": {"on_each_member's_sign": {"agree": 4, "disagree": 0}, "on_each_pair's_order": {"agree": 5, "disagree": 0, "too_close_to_tell": 1}}, "r²SCAN against r²SCAN+rVV10": {"on_each_member's_sign": {"agree": 4, "disagree": 0}, "on_each_pair's_order": {"agree": 6, "disagree": 0}, "mean_difference": 0.163, "mean_absolute_difference_as_percent_of_the_mean_size": 11.9, "mean_absolute_difference_in_changes_between_members_as_percent_of_their_mean_size": 7.9}, "PBEsol against r²SCAN+rVV10": {"on_each_member's_sign": {"agree": 4, "disagree": 0}, "on_each_pair's_order": {"agree": 6, "disagree": 0}, "mean_difference": 0.188, "mean_absolute_difference_as_percent_of_the_mean_size": 13.7, "mean_absolute_difference_in_changes_between_members_as_percent_of_their_mean_size": 24.9}, "LDA against r²SCAN+rVV10": {"on_each_member's_sign": {"agree": 4, "disagree": 0}, "on_each_pair's_order": {"agree": 6, "disagree": 0}, "mean_difference": -0.243, "mean_absolute_difference_as_percent_of_the_mean_size": 17.7, "mean_absolute_difference_in_changes_between_members_as_percent_of_their_mean_size": 15.1}, "one-shot HSE06 against r²SCAN+rVV10": {"on_each_member's_sign": {"agree": 4, "disagree": 0}, "on_each_pair's_order": {"agree": 5, "disagree": 0, "too_close_to_tell": 1}, "mean_difference": 0.336, "mean_absolute_difference_as_percent_of_the_mean_size": 24.5, "mean_absolute_difference_in_changes_between_members_as_percent_of_their_mean_size": 18.0}}}, {"quantity": "the mean surface stress, in N/m", "methods_and_checks": ["Single points, in VASP unless another code is named, on r²SCAN+rVV10 structures that the learned potential PET-MAD searched, at 0 K with static nuclei. One-shot HSE06 is HSE06's energy and levels on r²SCAN+rVV10's orbitals, without self-consistency. It hasn't been checked against measurements. A search with twice the effort, from another seed, found a lower form, by over 0.02 J/m², in 3 of 34 films with an ending or moved ions that keep their phase. The largest gain was 0.09 J/m², or 8% of their mean surface energy. The records give the forms so found, but a film with no such start may have missed as much."], "members": [{"member": "1 × (H2O taken up) on each face", "r²SCAN+rVV10": 1.16}, {"member": "2 × (H2O taken up) on each face", "r²SCAN+rVV10": 0.77}, {"member": "4 × (H2O taken up) on each face", "note": "Some of its molecules are on no cation, and its levels depend on how those are turned, so they aren't compared.", "r²SCAN+rVV10": -0.22}, {"member": "5 × (H2O taken up) on each face", "note": "Some of its molecules are on no cation, and its levels depend on how those are turned, so they aren't compared.", "r²SCAN+rVV10": -0.14}, {"member": "2 × (HF taken up) on each face", "r²SCAN+rVV10": 0.8}, {"member": "4 × (HF taken up) on each face", "note": "Some of its molecules are on no cation, and its levels depend on how those are turned, so they aren't compared.", "r²SCAN+rVV10": -0.02}, {"member": "2 × (HCl taken up) on each face", "r²SCAN+rVV10": -1.45}, {"member": "1 × (NH3 taken up) on each face", "r²SCAN+rVV10": 0.94}, {"member": "2 × (NH3 taken up) on each face", "r²SCAN+rVV10": -1.44}, {"member": "1 × (O replaced by 2 F) on each face", "r²SCAN+rVV10": 1.35}, {"member": "2 × (O replaced by 2 F) on each face", "r²SCAN+rVV10": 1.02}, {"member": "1 × (O replaced by 2 Cl) on each face", "r²SCAN+rVV10": -0.25}, {"member": "2 × (O replaced by NH) on each face", "r²SCAN+rVV10": 0.56}, {"member": "1 × (3 O replaced by 2 N) on each face", "r²SCAN+rVV10": 1.52}, {"member": "1 × (O added as a peroxide) on each face", "r²SCAN+rVV10": 2.67}]}, {"quantity": "the mean surface energy of its two faces, against free HF at 0 K, in J/m²", "methods_and_checks": ["Single points, in VASP unless another code is named, on r²SCAN+rVV10 structures that the learned potential PET-MAD searched, at 0 K with static nuclei. One-shot HSE06 is HSE06's energy and levels on r²SCAN+rVV10's orbitals, without self-consistency. It hasn't been checked against measurements. A search with twice the effort, from another seed, found a lower form, by over 0.02 J/m², in 3 of 34 films with an ending or moved ions that keep their phase. The largest gain was 0.09 J/m², or 8% of their mean surface energy. The records give the forms so found, but a film with no such start may have missed as much."], "members": [{"member": "2 × (HF taken up) on each face", "r²SCAN+rVV10": -0.175, "r²SCAN": -0.307, "PBEsol": -0.327, "LDA": -0.418, "one-shot HSE06": -0.247}, {"member": "4 × (HF taken up) on each face", "note": "Some of its molecules are on no cation, and its levels depend on how those are turned, so they aren't compared.", "r²SCAN+rVV10": -0.788, "r²SCAN": -0.836, "PBEsol": -0.851, "LDA": -1.228, "one-shot HSE06": -0.671}], "agreement": {"margin": 0.02, "all methods": {"on_each_member's_sign": {"agree": 2, "disagree": 0}, "on_each_pair's_order": {"agree": 1, "disagree": 0}}, "r²SCAN against r²SCAN+rVV10": {"on_each_member's_sign": {"agree": 2, "disagree": 0}, "on_each_pair's_order": {"agree": 1, "disagree": 0}, "mean_difference": -0.09, "mean_absolute_difference_as_percent_of_the_mean_size": 18.7, "mean_absolute_difference_in_changes_between_members_as_percent_of_their_mean_size": 13.7}, "PBEsol against r²SCAN+rVV10": {"on_each_member's_sign": {"agree": 2, "disagree": 0}, "on_each_pair's_order": {"agree": 1, "disagree": 0}, "mean_difference": -0.107, "mean_absolute_difference_as_percent_of_the_mean_size": 22.3, "mean_absolute_difference_in_changes_between_members_as_percent_of_their_mean_size": 14.5}, "LDA against r²SCAN+rVV10": {"on_each_member's_sign": {"agree": 2, "disagree": 0}, "on_each_pair's_order": {"agree": 1, "disagree": 0}, "mean_difference": -0.341, "mean_absolute_difference_as_percent_of_the_mean_size": 70.9, "mean_absolute_difference_in_changes_between_members_as_percent_of_their_mean_size": 32.1}, "one-shot HSE06 against r²SCAN+rVV10": {"on_each_member's_sign": {"agree": 2, "disagree": 0}, "on_each_pair's_order": {"agree": 1, "disagree": 0}, "mean_difference": 0.0225, "mean_absolute_difference_as_percent_of_the_mean_size": 19.6, "mean_absolute_difference_in_changes_between_members_as_percent_of_their_mean_size": 30.8}}}, {"quantity": "the film's energy over the compound's usual crystal, against free HF at 0 K, in meV per cation", "methods_and_checks": ["Single points, in VASP unless another code is named, on r²SCAN+rVV10 structures that the learned potential PET-MAD searched, at 0 K with static nuclei. One-shot HSE06 is HSE06's energy and levels on r²SCAN+rVV10's orbitals, without self-consistency. It hasn't been checked against measurements. A search with twice the effort, from another seed, found a lower form, by over 0.02 J/m², in 3 of 34 films with an ending or moved ions that keep their phase. The largest gain was 0.09 J/m², or 8% of their mean surface energy. The records give the forms so found, but a film with no such start may have missed as much."], "members": [{"member": "2 × (HF taken up) on each face", "r²SCAN+rVV10": -48.8, "r²SCAN": -85.7, "PBEsol": -91.3, "LDA": -116.9, "one-shot HSE06": -69.0}, {"member": "4 × (HF taken up) on each face", "note": "Some of its molecules are on no cation, and its levels depend on how those are turned, so they aren't compared.", "r²SCAN+rVV10": -220.2, "r²SCAN": -233.5, "PBEsol": -237.7, "LDA": -343.0, "one-shot HSE06": -187.3}], "agreement": {"margin": 3.0, "all methods": {"on_each_member's_sign": {"agree": 2, "disagree": 0}, "on_each_pair's_order": {"agree": 1, "disagree": 0}}, "r²SCAN against r²SCAN+rVV10": {"on_each_member's_sign": {"agree": 2, "disagree": 0}, "on_each_pair's_order": {"agree": 1, "disagree": 0}, "mean_difference": -25.1, "mean_absolute_difference_as_percent_of_the_mean_size": 18.7, "mean_absolute_difference_in_changes_between_members_as_percent_of_their_mean_size": 13.8}, "PBEsol against r²SCAN+rVV10": {"on_each_member's_sign": {"agree": 2, "disagree": 0}, "on_each_pair's_order": {"agree": 1, "disagree": 0}, "mean_difference": -30.0, "mean_absolute_difference_as_percent_of_the_mean_size": 22.3, "mean_absolute_difference_in_changes_between_members_as_percent_of_their_mean_size": 14.6}, "LDA against r²SCAN+rVV10": {"on_each_member's_sign": {"agree": 2, "disagree": 0}, "on_each_pair's_order": {"agree": 1, "disagree": 0}, "mean_difference": -95.5, "mean_absolute_difference_as_percent_of_the_mean_size": 71.0, "mean_absolute_difference_in_changes_between_members_as_percent_of_their_mean_size": 31.9}, "one-shot HSE06 against r²SCAN+rVV10": {"on_each_member's_sign": {"agree": 2, "disagree": 0}, "on_each_pair's_order": {"agree": 1, "disagree": 0}, "mean_difference": 6.35, "mean_absolute_difference_as_percent_of_the_mean_size": 19.7, "mean_absolute_difference_in_changes_between_members_as_percent_of_their_mean_size": 31.0}}}, {"quantity": "the energy of the change from the bare film, against free HF at 0 K, in eV for each (HF taken up)", "methods_and_checks": ["Single points, in VASP unless another code is named, on r²SCAN+rVV10 structures that the learned potential PET-MAD searched, at 0 K with static nuclei. One-shot HSE06 is HSE06's energy and levels on r²SCAN+rVV10's orbitals, without self-consistency. It hasn't been checked against measurements. A search with twice the effort, from another seed, found a lower form, by over 0.02 J/m², in 3 of 34 films with an ending or moved ions that keep their phase. The largest gain was 0.09 J/m², or 8% of their mean surface energy. The records give the forms so found, but a film with no such start may have missed as much."], "members": [{"member": "2 × (HF taken up) on each face", "r²SCAN+rVV10": -1.785, "r²SCAN": -1.636, "PBEsol": -1.482, "LDA": -1.894, "one-shot HSE06": -1.424}, {"member": "4 × (HF taken up) on each face", "note": "Some of its molecules are on no cation, and its levels depend on how those are turned, so they aren't compared.", "r²SCAN+rVV10": -1.235, "r²SCAN": -1.114, "PBEsol": -1.034, "LDA": -1.399, "one-shot HSE06": -0.949}], "agreement": {"margin": 0.03, "all methods": {"on_each_member's_sign": {"agree": 2, "disagree": 0}, "on_each_pair's_order": {"agree": 1, "disagree": 0}}, "r²SCAN against r²SCAN+rVV10": {"on_each_member's_sign": {"agree": 2, "disagree": 0}, "on_each_pair's_order": {"agree": 1, "disagree": 0}, "mean_difference": 0.135, "mean_absolute_difference_as_percent_of_the_mean_size": 8.9, "mean_absolute_difference_in_changes_between_members_as_percent_of_their_mean_size": 5.1}, "PBEsol against r²SCAN+rVV10": {"on_each_member's_sign": {"agree": 2, "disagree": 0}, "on_each_pair's_order": {"agree": 1, "disagree": 0}, "mean_difference": 0.252, "mean_absolute_difference_as_percent_of_the_mean_size": 16.7, "mean_absolute_difference_in_changes_between_members_as_percent_of_their_mean_size": 18.5}, "LDA against r²SCAN+rVV10": {"on_each_member's_sign": {"agree": 2, "disagree": 0}, "on_each_pair's_order": {"agree": 1, "disagree": 0}, "mean_difference": -0.136, "mean_absolute_difference_as_percent_of_the_mean_size": 9.0, "mean_absolute_difference_in_changes_between_members_as_percent_of_their_mean_size": 10.0}, "one-shot HSE06 against r²SCAN+rVV10": {"on_each_member's_sign": {"agree": 2, "disagree": 0}, "on_each_pair's_order": {"agree": 1, "disagree": 0}, "mean_difference": 0.324, "mean_absolute_difference_as_percent_of_the_mean_size": 21.4, "mean_absolute_difference_in_changes_between_members_as_percent_of_their_mean_size": 13.6}}}, {"quantity": "the mean surface energy of its two faces, against free NH3 at 0 K, in J/m²", "methods_and_checks": ["Single points, in VASP unless another code is named, on r²SCAN+rVV10 structures that the learned potential PET-MAD searched, at 0 K with static nuclei. One-shot HSE06 is HSE06's energy and levels on r²SCAN+rVV10's orbitals, without self-consistency. r²SCAN+rVV10's adsorption energies of water, with no vibrations, against 10 heats measured on oxides' powders: 39% off on average (our mark is 25%), and 10 are too large in size; the changes between them are 59% off (mark 50%), and 26 of 33 go the right way. This missed our marks. r²SCAN+rVV10's adsorption energies of water and ammonia, with no vibrations, against 6 from thermal desorption off single faces of TiO2 and MgO: 24% off on average (our mark is 25%), and 5 are too large in size; the changes between them are 40% off (mark 50%), and 6 of 6 go the right way. This met our marks. r²SCAN+rVV10's surface energies with water, against 7 measured on powders: 62% off on average (our mark is 25%), and 0 are too large in size; the changes between them are 92% off (mark 50%), and 13 of 17 go the right way. This missed our marks. A search with twice the effort, from another seed, found a lower form, by over 0.02 J/m², in 3 of 34 films with an ending or moved ions that keep their phase. The largest gain was 0.09 J/m², or 8% of their mean surface energy. The records give the forms so found, but a film with no such start may have missed as much."], "members": [{"member": "1 × (NH3 taken up) on each face", "r²SCAN+rVV10": 0.636, "r²SCAN": 0.458, "PBEsol": 0.32, "LDA": 0.408, "one-shot HSE06": 0.397}, {"member": "2 × (NH3 taken up) on each face", "r²SCAN+rVV10": -0.008, "r²SCAN": -0.073, "PBEsol": -0.215, "LDA": -0.403, "one-shot HSE06": -0.076}], "agreement": {"margin": 0.02, "all methods": {"on_each_member's_sign": {"agree": 1, "disagree": 0, "too_close_to_tell": 1}, "on_each_pair's_order": {"agree": 1, "disagree": 0}}, "r²SCAN against r²SCAN+rVV10": {"on_each_member's_sign": {"agree": 1, "disagree": 0, "too_close_to_tell": 1}, "on_each_pair's_order": {"agree": 1, "disagree": 0}, "mean_difference": -0.121, "mean_absolute_difference_as_percent_of_the_mean_size": 37.7, "mean_absolute_difference_in_changes_between_members_as_percent_of_their_mean_size": 17.5}, "PBEsol against r²SCAN+rVV10": {"on_each_member's_sign": {"agree": 1, "disagree": 0, "too_close_to_tell": 1}, "on_each_pair's_order": {"agree": 1, "disagree": 0}, "mean_difference": -0.262, "mean_absolute_difference_as_percent_of_the_mean_size": 81.2, "mean_absolute_difference_in_changes_between_members_as_percent_of_their_mean_size": 16.9}, "LDA against r²SCAN+rVV10": {"on_each_member's_sign": {"agree": 1, "disagree": 0, "too_close_to_tell": 1}, "on_each_pair's_order": {"agree": 1, "disagree": 0}, "mean_difference": -0.311, "mean_absolute_difference_as_percent_of_the_mean_size": 96.7, "mean_absolute_difference_in_changes_between_members_as_percent_of_their_mean_size": 25.9}, "one-shot HSE06 against r²SCAN+rVV10": {"on_each_member's_sign": {"agree": 1, "disagree": 0, "too_close_to_tell": 1}, "on_each_pair's_order": {"agree": 1, "disagree": 0}, "mean_difference": -0.153, "mean_absolute_difference_as_percent_of_the_mean_size": 47.7, "mean_absolute_difference_in_changes_between_members_as_percent_of_their_mean_size": 26.6}}}, {"quantity": "the film's energy over the compound's usual crystal, against free NH3 at 0 K, in meV per cation", "methods_and_checks": ["Single points, in VASP unless another code is named, on r²SCAN+rVV10 structures that the learned potential PET-MAD searched, at 0 K with static nuclei. One-shot HSE06 is HSE06's energy and levels on r²SCAN+rVV10's orbitals, without self-consistency. r²SCAN+rVV10's adsorption energies of water, with no vibrations, against 10 heats measured on oxides' powders: 39% off on average (our mark is 25%), and 10 are too large in size; the changes between them are 59% off (mark 50%), and 26 of 33 go the right way. This missed our marks. r²SCAN+rVV10's adsorption energies of water and ammonia, with no vibrations, against 6 from thermal desorption off single faces of TiO2 and MgO: 24% off on average (our mark is 25%), and 5 are too large in size; the changes between them are 40% off (mark 50%), and 6 of 6 go the right way. This met our marks. r²SCAN+rVV10's surface energies with water, against 7 measured on powders: 62% off on average (our mark is 25%), and 0 are too large in size; the changes between them are 92% off (mark 50%), and 13 of 17 go the right way. This missed our marks. A search with twice the effort, from another seed, found a lower form, by over 0.02 J/m², in 3 of 34 films with an ending or moved ions that keep their phase. The largest gain was 0.09 J/m², or 8% of their mean surface energy. The records give the forms so found, but a film with no such start may have missed as much."], "members": [{"member": "1 × (NH3 taken up) on each face", "r²SCAN+rVV10": 177.6, "r²SCAN": 128.0, "PBEsol": 89.3, "LDA": 114.0, "one-shot HSE06": 110.9}, {"member": "2 × (NH3 taken up) on each face", "r²SCAN+rVV10": -2.3, "r²SCAN": -20.5, "PBEsol": -60.0, "LDA": -112.5, "one-shot HSE06": -21.2}], "agreement": {"margin": 3.0, "all methods": {"on_each_member's_sign": {"agree": 1, "disagree": 0, "too_close_to_tell": 1}, "on_each_pair's_order": {"agree": 1, "disagree": 0}}, "r²SCAN against r²SCAN+rVV10": {"on_each_member's_sign": {"agree": 1, "disagree": 0, "too_close_to_tell": 1}, "on_each_pair's_order": {"agree": 1, "disagree": 0}, "mean_difference": -33.9, "mean_absolute_difference_as_percent_of_the_mean_size": 37.7, "mean_absolute_difference_in_changes_between_members_as_percent_of_their_mean_size": 17.5}, "PBEsol against r²SCAN+rVV10": {"on_each_member's_sign": {"agree": 1, "disagree": 0, "too_close_to_tell": 1}, "on_each_pair's_order": {"agree": 1, "disagree": 0}, "mean_difference": -73.0, "mean_absolute_difference_as_percent_of_the_mean_size": 81.2, "mean_absolute_difference_in_changes_between_members_as_percent_of_their_mean_size": 17.0}, "LDA against r²SCAN+rVV10": {"on_each_member's_sign": {"agree": 1, "disagree": 0, "too_close_to_tell": 1}, "on_each_pair's_order": {"agree": 1, "disagree": 0}, "mean_difference": -86.9, "mean_absolute_difference_as_percent_of_the_mean_size": 96.6, "mean_absolute_difference_in_changes_between_members_as_percent_of_their_mean_size": 25.9}, "one-shot HSE06 against r²SCAN+rVV10": {"on_each_member's_sign": {"agree": 1, "disagree": 0, "too_close_to_tell": 1}, "on_each_pair's_order": {"agree": 1, "disagree": 0}, "mean_difference": -42.8, "mean_absolute_difference_as_percent_of_the_mean_size": 47.6, "mean_absolute_difference_in_changes_between_members_as_percent_of_their_mean_size": 26.6}}}, {"quantity": "the energy of the change from the bare film, against free NH3 at 0 K, in eV for each (NH3 taken up)", "methods_and_checks": ["Single points, in VASP unless another code is named, on r²SCAN+rVV10 structures that the learned potential PET-MAD searched, at 0 K with static nuclei. One-shot HSE06 is HSE06's energy and levels on r²SCAN+rVV10's orbitals, without self-consistency. r²SCAN+rVV10's adsorption energies of water, with no vibrations, against 10 heats measured on oxides' powders: 39% off on average (our mark is 25%), and 10 are too large in size; the changes between them are 59% off (mark 50%), and 26 of 33 go the right way. This missed our marks. r²SCAN+rVV10's adsorption energies of water and ammonia, with no vibrations, against 6 from thermal desorption off single faces of TiO2 and MgO: 24% off on average (our mark is 25%), and 5 are too large in size; the changes between them are 40% off (mark 50%), and 6 of 6 go the right way. This met our marks. r²SCAN+rVV10's surface energies with water, against 7 measured on powders: 62% off on average (our mark is 25%), and 0 are too large in size; the changes between them are 92% off (mark 50%), and 13 of 17 go the right way. This missed our marks. A search with twice the effort, from another seed, found a lower form, by over 0.02 J/m², in 3 of 34 films with an ending or moved ions that keep their phase. The largest gain was 0.09 J/m², or 8% of their mean surface energy. The records give the forms so found, but a film with no such start may have missed as much."], "members": [{"member": "1 × (NH3 taken up) on each face", "r²SCAN+rVV10": -1.759, "r²SCAN": -1.562, "PBEsol": -1.518, "LDA": -1.941, "one-shot HSE06": -1.408}, {"member": "2 × (NH3 taken up) on each face", "r²SCAN+rVV10": -1.599, "r²SCAN": -1.375, "PBEsol": -1.356, "LDA": -1.876, "one-shot HSE06": -1.232}], "agreement": {"margin": 0.03, "all methods": {"on_each_member's_sign": {"agree": 2, "disagree": 0}, "on_each_pair's_order": {"agree": 1, "disagree": 0}}, "r²SCAN against r²SCAN+rVV10": {"on_each_member's_sign": {"agree": 2, "disagree": 0}, "on_each_pair's_order": {"agree": 1, "disagree": 0}, "mean_difference": 0.21, "mean_absolute_difference_as_percent_of_the_mean_size": 12.5, "mean_absolute_difference_in_changes_between_members_as_percent_of_their_mean_size": 16.9}, "PBEsol against r²SCAN+rVV10": {"on_each_member's_sign": {"agree": 2, "disagree": 0}, "on_each_pair's_order": {"agree": 1, "disagree": 0}, "mean_difference": 0.242, "mean_absolute_difference_as_percent_of_the_mean_size": 14.4, "mean_absolute_difference_in_changes_between_members_as_percent_of_their_mean_size": 1.3}, "LDA against r²SCAN+rVV10": {"on_each_member's_sign": {"agree": 2, "disagree": 0}, "on_each_pair's_order": {"agree": 1, "disagree": 0}, "mean_difference": -0.23, "mean_absolute_difference_as_percent_of_the_mean_size": 13.7, "mean_absolute_difference_in_changes_between_members_as_percent_of_their_mean_size": 59.4}, "one-shot HSE06 against r²SCAN+rVV10": {"on_each_member's_sign": {"agree": 2, "disagree": 0}, "on_each_pair's_order": {"agree": 1, "disagree": 0}, "mean_difference": 0.359, "mean_absolute_difference_as_percent_of_the_mean_size": 21.4, "mean_absolute_difference_in_changes_between_members_as_percent_of_their_mean_size": 10.0}}}, {"quantity": "the mean surface energy of its two faces, against free HF and H2O at 0 K, in J/m²", "methods_and_checks": ["Single points, in VASP unless another code is named, on r²SCAN+rVV10 structures that the learned potential PET-MAD searched, at 0 K with static nuclei. One-shot HSE06 is HSE06's energy and levels on r²SCAN+rVV10's orbitals, without self-consistency. It hasn't been checked against measurements. A search with twice the effort, from another seed, found a lower form, by over 0.02 J/m², in 3 of 34 films with an ending or moved ions that keep their phase. The largest gain was 0.09 J/m², or 8% of their mean surface energy. The records give the forms so found, but a film with no such start may have missed as much."], "members": [{"member": "1 × (O replaced by 2 F) on each face", "r²SCAN+rVV10": 0.657, "r²SCAN": 0.433, "PBEsol": 0.391, "LDA": 0.536, "one-shot HSE06": 0.394}, {"member": "2 × (O replaced by 2 F) on each face", "r²SCAN+rVV10": 0.151, "r²SCAN": -0.023, "PBEsol": 0.041, "LDA": 0.039, "one-shot HSE06": 0.044}], "agreement": {"margin": 0.02, "all methods": {"on_each_member's_sign": {"agree": 1, "disagree": 1}, "on_each_pair's_order": {"agree": 1, "disagree": 0}}, "r²SCAN against r²SCAN+rVV10": {"on_each_member's_sign": {"agree": 1, "disagree": 1}, "on_each_pair's_order": {"agree": 1, "disagree": 0}, "mean_difference": -0.199, "mean_absolute_difference_as_percent_of_the_mean_size": 49.3, "mean_absolute_difference_in_changes_between_members_as_percent_of_their_mean_size": 9.9}, "PBEsol against r²SCAN+rVV10": {"on_each_member's_sign": {"agree": 2, "disagree": 0}, "on_each_pair's_order": {"agree": 1, "disagree": 0}, "mean_difference": -0.188, "mean_absolute_difference_as_percent_of_the_mean_size": 46.5, "mean_absolute_difference_in_changes_between_members_as_percent_of_their_mean_size": 30.8}, "LDA against r²SCAN+rVV10": {"on_each_member's_sign": {"agree": 2, "disagree": 0}, "on_each_pair's_order": {"agree": 1, "disagree": 0}, "mean_difference": -0.116, "mean_absolute_difference_as_percent_of_the_mean_size": 28.8, "mean_absolute_difference_in_changes_between_members_as_percent_of_their_mean_size": 1.8}, "one-shot HSE06 against r²SCAN+rVV10": {"on_each_member's_sign": {"agree": 2, "disagree": 0}, "on_each_pair's_order": {"agree": 1, "disagree": 0}, "mean_difference": -0.185, "mean_absolute_difference_as_percent_of_the_mean_size": 45.8, "mean_absolute_difference_in_changes_between_members_as_percent_of_their_mean_size": 30.8}}}, {"quantity": "the film's energy over the compound's usual crystal, against free HF and H2O at 0 K, in meV per cation", "methods_and_checks": ["Single points, in VASP unless another code is named, on r²SCAN+rVV10 structures that the learned potential PET-MAD searched, at 0 K with static nuclei. One-shot HSE06 is HSE06's energy and levels on r²SCAN+rVV10's orbitals, without self-consistency. It hasn't been checked against measurements. A search with twice the effort, from another seed, found a lower form, by over 0.02 J/m², in 3 of 34 films with an ending or moved ions that keep their phase. The largest gain was 0.09 J/m², or 8% of their mean surface energy. The records give the forms so found, but a film with no such start may have missed as much."], "members": [{"member": "1 × (O replaced by 2 F) on each face", "r²SCAN+rVV10": 183.7, "r²SCAN": 121.1, "PBEsol": 109.3, "LDA": 149.6, "one-shot HSE06": 110.0}, {"member": "2 × (O replaced by 2 F) on each face", "r²SCAN+rVV10": 42.2, "r²SCAN": -6.4, "PBEsol": 11.3, "LDA": 11.0, "one-shot HSE06": 12.2}], "agreement": {"margin": 3.0, "all methods": {"on_each_member's_sign": {"agree": 1, "disagree": 1}, "on_each_pair's_order": {"agree": 1, "disagree": 0}}, "r²SCAN against r²SCAN+rVV10": {"on_each_member's_sign": {"agree": 1, "disagree": 1}, "on_each_pair's_order": {"agree": 1, "disagree": 0}, "mean_difference": -55.6, "mean_absolute_difference_as_percent_of_the_mean_size": 49.2, "mean_absolute_difference_in_changes_between_members_as_percent_of_their_mean_size": 9.9}, "PBEsol against r²SCAN+rVV10": {"on_each_member's_sign": {"agree": 2, "disagree": 0}, "on_each_pair's_order": {"agree": 1, "disagree": 0}, "mean_difference": -52.6, "mean_absolute_difference_as_percent_of_the_mean_size": 46.6, "mean_absolute_difference_in_changes_between_members_as_percent_of_their_mean_size": 30.7}, "LDA against r²SCAN+rVV10": {"on_each_member's_sign": {"agree": 2, "disagree": 0}, "on_each_pair's_order": {"agree": 1, "disagree": 0}, "mean_difference": -32.6, "mean_absolute_difference_as_percent_of_the_mean_size": 28.9, "mean_absolute_difference_in_changes_between_members_as_percent_of_their_mean_size": 2.0}, "one-shot HSE06 against r²SCAN+rVV10": {"on_each_member's_sign": {"agree": 2, "disagree": 0}, "on_each_pair's_order": {"agree": 1, "disagree": 0}, "mean_difference": -51.8, "mean_absolute_difference_as_percent_of_the_mean_size": 45.9, "mean_absolute_difference_in_changes_between_members_as_percent_of_their_mean_size": 30.9}}}, {"quantity": "the energy of the change from the bare film, against free HF and H2O at 0 K, in eV for each (O replaced by 2 F)", "methods_and_checks": ["Single points, in VASP unless another code is named, on r²SCAN+rVV10 structures that the learned potential PET-MAD searched, at 0 K with static nuclei. One-shot HSE06 is HSE06's energy and levels on r²SCAN+rVV10's orbitals, without self-consistency. It hasn't been checked against measurements. A search with twice the effort, from another seed, found a lower form, by over 0.02 J/m², in 3 of 34 films with an ending or moved ions that keep their phase. The largest gain was 0.09 J/m², or 8% of their mean surface energy. The records give the forms so found, but a film with no such start may have missed as much."], "members": [{"member": "1 × (O replaced by 2 F) on each face", "r²SCAN+rVV10": -1.71, "r²SCAN": -1.617, "PBEsol": -1.359, "LDA": -1.656, "one-shot HSE06": -1.415}, {"member": "2 × (O replaced by 2 F) on each face", "r²SCAN+rVV10": -1.421, "r²SCAN": -1.319, "PBEsol": -1.071, "LDA": -1.382, "one-shot HSE06": -1.099}], "agreement": {"margin": 0.03, "all methods": {"on_each_member's_sign": {"agree": 2, "disagree": 0}, "on_each_pair's_order": {"agree": 1, "disagree": 0}}, "r²SCAN against r²SCAN+rVV10": {"on_each_member's_sign": {"agree": 2, "disagree": 0}, "on_each_pair's_order": {"agree": 1, "disagree": 0}, "mean_difference": 0.0975, "mean_absolute_difference_as_percent_of_the_mean_size": 6.2, "mean_absolute_difference_in_changes_between_members_as_percent_of_their_mean_size": 3.1}, "PBEsol against r²SCAN+rVV10": {"on_each_member's_sign": {"agree": 2, "disagree": 0}, "on_each_pair's_order": {"agree": 1, "disagree": 0}, "mean_difference": 0.351, "mean_absolute_difference_as_percent_of_the_mean_size": 22.4, "mean_absolute_difference_in_changes_between_members_as_percent_of_their_mean_size": 0.3}, "LDA against r²SCAN+rVV10": {"on_each_member's_sign": {"agree": 2, "disagree": 0}, "on_each_pair's_order": {"agree": 1, "disagree": 0}, "mean_difference": 0.0465, "mean_absolute_difference_as_percent_of_the_mean_size": 3.0, "mean_absolute_difference_in_changes_between_members_as_percent_of_their_mean_size": 5.2}, "one-shot HSE06 against r²SCAN+rVV10": {"on_each_member's_sign": {"agree": 2, "disagree": 0}, "on_each_pair's_order": {"agree": 1, "disagree": 0}, "mean_difference": 0.308, "mean_absolute_difference_as_percent_of_the_mean_size": 19.7, "mean_absolute_difference_in_changes_between_members_as_percent_of_their_mean_size": 9.3}}}, {"quantity": "the mean surface energy of its two faces, against free NH3 and H2O at 0 K, in J/m²", "methods_and_checks": ["Single points, in VASP unless another code is named, on r²SCAN+rVV10 structures that the learned potential PET-MAD searched, at 0 K with static nuclei. One-shot HSE06 is HSE06's energy and levels on r²SCAN+rVV10's orbitals, without self-consistency. It hasn't been checked against measurements. A search with twice the effort, from another seed, found a lower form, by over 0.02 J/m², in 3 of 34 films with an ending or moved ions that keep their phase. The largest gain was 0.09 J/m², or 8% of their mean surface energy. The records give the forms so found, but a film with no such start may have missed as much."], "members": [{"member": "2 × (O replaced by NH) on each face", "r²SCAN+rVV10": 1.556, "r²SCAN": 1.324, "PBEsol": 1.082, "LDA": 1.319, "one-shot HSE06": 1.127}, {"member": "1 × (3 O replaced by 2 N) on each face", "r²SCAN+rVV10": 2.955, "r²SCAN": 2.648, "PBEsol": 2.311, "LDA": 2.75, "one-shot HSE06": 2.344}], "agreement": {"margin": 0.02, "all methods": {"on_each_member's_sign": {"agree": 2, "disagree": 0}, "on_each_pair's_order": {"agree": 1, "disagree": 0}}, "r²SCAN against r²SCAN+rVV10": {"on_each_member's_sign": {"agree": 2, "disagree": 0}, "on_each_pair's_order": {"agree": 1, "disagree": 0}, "mean_difference": -0.269, "mean_absolute_difference_as_percent_of_the_mean_size": 11.9, "mean_absolute_difference_in_changes_between_members_as_percent_of_their_mean_size": 5.4}, "PBEsol against r²SCAN+rVV10": {"on_each_member's_sign": {"agree": 2, "disagree": 0}, "on_each_pair's_order": {"agree": 1, "disagree": 0}, "mean_difference": -0.559, "mean_absolute_difference_as_percent_of_the_mean_size": 24.8, "mean_absolute_difference_in_changes_between_members_as_percent_of_their_mean_size": 12.2}, "LDA against r²SCAN+rVV10": {"on_each_member's_sign": {"agree": 2, "disagree": 0}, "on_each_pair's_order": {"agree": 1, "disagree": 0}, "mean_difference": -0.221, "mean_absolute_difference_as_percent_of_the_mean_size": 9.8, "mean_absolute_difference_in_changes_between_members_as_percent_of_their_mean_size": 2.3}, "one-shot HSE06 against r²SCAN+rVV10": {"on_each_member's_sign": {"agree": 2, "disagree": 0}, "on_each_pair's_order": {"agree": 1, "disagree": 0}, "mean_difference": -0.52, "mean_absolute_difference_as_percent_of_the_mean_size": 23.1, "mean_absolute_difference_in_changes_between_members_as_percent_of_their_mean_size": 13.0}}}, {"quantity": "the film's energy over the compound's usual crystal, against free NH3 and H2O at 0 K, in meV per cation", "methods_and_checks": ["Single points, in VASP unless another code is named, on r²SCAN+rVV10 structures that the learned potential PET-MAD searched, at 0 K with static nuclei. One-shot HSE06 is HSE06's energy and levels on r²SCAN+rVV10's orbitals, without self-consistency. It hasn't been checked against measurements. A search with twice the effort, from another seed, found a lower form, by over 0.02 J/m², in 3 of 34 films with an ending or moved ions that keep their phase. The largest gain was 0.09 J/m², or 8% of their mean surface energy. The records give the forms so found, but a film with no such start may have missed as much."], "members": [{"member": "2 × (O replaced by NH) on each face", "r²SCAN+rVV10": 434.7, "r²SCAN": 370.0, "PBEsol": 302.3, "LDA": 368.5, "one-shot HSE06": 314.9}, {"member": "1 × (3 O replaced by 2 N) on each face", "r²SCAN+rVV10": 825.5, "r²SCAN": 739.7, "PBEsol": 645.7, "LDA": 768.3, "one-shot HSE06": 655.0}], "agreement": {"margin": 3.0, "all methods": {"on_each_member's_sign": {"agree": 2, "disagree": 0}, "on_each_pair's_order": {"agree": 1, "disagree": 0}}, "r²SCAN against r²SCAN+rVV10": {"on_each_member's_sign": {"agree": 2, "disagree": 0}, "on_each_pair's_order": {"agree": 1, "disagree": 0}, "mean_difference": -75.2, "mean_absolute_difference_as_percent_of_the_mean_size": 11.9, "mean_absolute_difference_in_changes_between_members_as_percent_of_their_mean_size": 5.4}, "PBEsol against r²SCAN+rVV10": {"on_each_member's_sign": {"agree": 2, "disagree": 0}, "on_each_pair's_order": {"agree": 1, "disagree": 0}, "mean_difference": -156.0, "mean_absolute_difference_as_percent_of_the_mean_size": 24.8, "mean_absolute_difference_in_changes_between_members_as_percent_of_their_mean_size": 12.1}, "LDA against r²SCAN+rVV10": {"on_each_member's_sign": {"agree": 2, "disagree": 0}, "on_each_pair's_order": {"agree": 1, "disagree": 0}, "mean_difference": -61.7, "mean_absolute_difference_as_percent_of_the_mean_size": 9.8, "mean_absolute_difference_in_changes_between_members_as_percent_of_their_mean_size": 2.3}, "one-shot HSE06 against r²SCAN+rVV10": {"on_each_member's_sign": {"agree": 2, "disagree": 0}, "on_each_pair's_order": {"agree": 1, "disagree": 0}, "mean_difference": -145.0, "mean_absolute_difference_as_percent_of_the_mean_size": 23.0, "mean_absolute_difference_in_changes_between_members_as_percent_of_their_mean_size": 13.0}}}]}